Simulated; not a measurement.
{"material": "MoPt₂Si₃ on O-terminated diamond(111)", "family": "contacts to diamond", "design": {"semiconductor": "diamond", "face": "(111)", "contact": "MoPt2Si3", "termination": "O"}, "name": "MoPt₂Si₃ on O-terminated diamond(111)", "semiconductor": "diamond", "semiconductor_face": "(111)", "contact": "MoPt2Si3", "contact_structure": "relaxed from COD 1563776", "contact_space_group": "Pmc2_1", "spin": "none, so any magnetic order is left out", "terminating_element": "O", "segregated_element": null, "method": "Periodic cells of alternating semiconductor and contact, each with two interfaces and its own orientation of the contact, which takes the strain. The learned potential PET-MAD chose each cell's endings and arrangement. Our DFT code then relaxed all but the semiconductor's middle in r²SCAN (PAW, 480 eV). A barrier joins r²SCAN's Fermi level to the bulk's HSE06 band edges through the electrostatic potential in that middle, with spin–orbit coupling in the valence edge. It and the interface energy are means of the cell's two interfaces. The interface energy is against the bulk semiconductor and the strained contact, whose strain energy is the learned potential's, at the chemical potentials given, which are in the middle of any range that is left free, and against the pure element for any added atoms. That with no reservoir has each cell at the potentials that favour it least, of those that the two crystals allow. A relaxation has settled once its forces are under 0.12 eV/Å and the next step promises under 0.03 eV, or once they are under 0.35 eV/Å and two steps have gained under 0.03 eV.", "check_against_measurements": {"summary": "This method failed its comparison with measurements on such contacts. Against published hole barriers of 38 contacts on bare or terminated diamond, it was 0.62 eV off (root mean square), and 0.31 eV too high on average. The difference between two contacts or terminations was 0.66 eV off, which ties with the 0.67 eV of predicting none. Compounds and interface energies are unchecked. That comparison came before terminated faces were made to keep their order, and a rerun of most of those cases was no better. The calculated gap is 5.30 eV, against a measured 5.47 (as quoted by Baumann and Nemanich, Journal of Applied Physics 83, 2072, 1998). So these values are this method's, and aren't known to be a real contact's.", "properties": {}}, "notes": ["with one cell, the barrier is that of the arrangement found, and another search could give a different one", "the interface energy includes the added atoms' binding, against their own gas or crystal, so it can be negative", "every interface is clean and at 0 K; the search lets the outer 3 to 4 Å of each crystal mix, which for a reactive metal can take up most or all of the contact, as that may be only 11 Å thick", "the search is short and can miss the lowest arrangement, and the barriers have no image lowering or band bending", "the k-mesh is shifted to leave out the zone's centre, so states at a band's very edge aren't sampled; a negative barrier means that the Fermi level lies in the band, and its size is rough", "VASP supplied the band edges' small steps from the k-mesh to the true extrema, and the spin–orbit shift", "each face has one terminating atom for each of its outer atoms, and the search favoured arrangements that keep that layer on it under the contact"], "electron_barrier_eV": 2.58, "hole_barrier_eV": 2.71, "hse06_band_gap_eV": 5.3, "interface_energy_J_per_m2": -4.85, "interface_energy_with_no_reservoir_J_per_m2": -4.13, "values_are": "means over the cells", "cells_without_a_result": 0, "barrier_standard_error_eV": 0.52, "barrier_standard_error_is": "from the 0.52 eV by which such a contact's cells usually scatter", "chemical_potentials_against_the_elements_eV": {"C": 0.0, "Mo": -1.29, "Pt": -0.65, "Si": -0.43}, "cells": [{"contact_face": "(010)", "contact_strains_percent": [4.9, -4.5], "area_angstrom2": 38.4, "formula": "C140Mo4O14Pt12Si19", "electron_barrier_eV": 2.58, "hole_barrier_eV": 2.71, "interface_energy_J_per_m2": -4.85, "k_mesh": [6, 6, 1], "largest_force_eV_per_angstrom": 0.241, "relaxation_settled": true, "thickest_mixed_layer_angstrom": 0.0, "contact_atoms": 35, "contact_atoms_over_3.6_angstrom_from_the_semiconductors": 28, "structure_from_the_learned_potential": {"lattice_angstrom": [[-1.259, 6.541, 0.0], [-5.035, -4.361, 0.0], [-2.711, -0.355, 37.013]], "species": ["Si", "Si", "Pt", "Pt", "Pt", "Pt", "Si", "Si", "Si", "O", "O", "O", "O", "O", "O", "O", "C", "C", "C", "C", "C", "C", "C", "C", "C", "C", "C", "C", "C", "C", "C", "C", "C", "C", "C", "C", "C", "C", "C", "C", "C", "C", "C", "C", "C", "C", "C", "C", "C", "C", "C", "C", "C", "C", "C", "C", "C", "C", "C", "C", "C", "C", "C", "C", "C", "C", "C", "C", "C", "C", "C", "C", "C", "C", "C", "C", "C", "C", "C", "C", "C", "C", "C", "C", "C", "C", "C", "C", "C", "C", "C", "C", "C", "C", "C", "C", "C", "C", "C", "C", "C", "C", "C", "C", "C", "C", "C", "C", "C", "C", "C", "C", "C", "C", "C", "C", "C", "C", "C", "C", "C", "C", "C", "C", "C", "C", "C", "C", "C", "C", "C", "C", "C", "C", "C", "C", "C", "C", "C", "C", "C", "C", "C", "C", "C", "C", "C", "C", "C", "C", "C", "C", "C", "C", "C", "C", "O", "O", "O", "O", "O", "O", "O", "Si", "Si", "Si", "Si", "Pt", "Pt", "Pt", "Pt", "Si", "Si", "Si", "Si", "Pt", "Pt", "Mo", "Mo", "Si", "Si", "Si", "Si", "Mo", "Mo", "Pt", "Pt", "Si", "Si"], "cartesian_positions_angstrom": [[-0.642, -0.052, -14.014], [-3.941, 3.79, -13.502], [-1.632, 3.949, -12.992], [-4.626, 1.589, -13.019], [-2.702, -0.498, -12.948], [-4.93, -2.551, -12.75], [-1.323, 3.434, -10.781], [-4.954, 1.636, -10.784], [-2.438, -0.13, -10.711], [-1.189, 5.062, -9.974], [-5.05, -1.44, -9.926], [-3.768, 0.725, -9.909], [-1.27, 0.707, -9.918], [-2.558, 2.908, -9.881], [-5.05, 2.932, -9.87], [-2.515, -1.499, -9.864], [-5.044, -1.456, -8.509], [-5.038, 2.91, -8.476], [-1.245, 5.088, -8.468], [-1.265, 0.719, -8.496], [-2.521, 2.912, -8.478], [-2.517, -1.461, -8.471], [-3.775, 0.727, -8.438], [-5.041, -2.909, -7.983], [-1.256, 3.63, -7.965], [-1.257, -0.73, -7.974], [-5.034, 1.459, -7.954], [-3.78, -0.736, -7.965], [-2.514, 1.456, -7.963], [-3.78, 3.632, -7.954], [-5.041, -2.907, -6.43], [-1.252, -0.73, -6.426], [-3.781, -0.727, -6.421], [-1.259, 3.633, -6.418], [-5.031, 1.451, -6.412], [-2.517, 1.452, -6.421], [-3.775, 3.634, -6.417], [-3.78, -2.183, -5.909], [-6.294, 2.179, -5.91], [-1.259, 2.176, -5.905], [-2.515, -0.002, -5.911], [-3.773, 2.181, -5.903], [-2.516, 4.362, -5.905], [-5.036, -0.002, -5.901], [-3.775, -2.182, -4.368], [-5.035, -4.364, -4.37], [-1.254, 2.173, -4.365], [-2.516, -0.004, -4.37], [-3.769, 2.178, -4.365], [-2.512, 4.357, -4.367], [-5.033, -0.003, -4.363], [-5.034, -1.457, -3.853], [-1.255, 5.085, -3.852], [-3.774, 0.724, -3.853], [-5.033, 2.902, -3.858], [-1.257, 0.719, -3.855], [-2.51, 2.903, -3.854], [-2.513, -1.457, -3.856], [-5.036, -1.454, -2.313], [-1.259, 5.088, -2.313], [-3.777, 0.727, -2.313], [-5.036, 2.907, -2.313], [-1.259, 0.727, -2.313], [-2.518, 2.907, -2.313], [-2.518, -1.454, -2.313], [-3.777, -0.727, -1.799], [-5.036, 1.454, -1.799], [-2.518, 1.454, -1.799], [-3.777, 3.634, -1.799], [-5.036, -2.907, -1.799], [-1.259, 3.634, -1.799], [-1.259, -0.727, -1.799], [-3.777, -0.727, -0.257], [-5.036, 1.454, -0.257], [-2.518, 1.454, -0.257], [-3.777, 3.634, -0.257], [-5.036, -2.907, -0.257], [-1.259, 3.634, -0.257], [-1.259, -0.727, -0.257], [-2.518, 0.0, 0.257], [-3.777, 2.18, 0.257], [-1.259, 2.18, 0.257], [-2.518, 4.361, 0.257], [-3.777, -2.18, 0.257], [-5.036, 0.0, 0.257], [-1.259, 6.541, 0.257], [-2.518, 0.0, 1.799], [-3.777, 2.18, 1.799], [-1.259, 2.18, 1.799], [-2.518, 4.361, 1.799], [-3.777, -2.18, 1.799], [-5.036, 0.0, 1.799], [-1.259, 6.541, 1.799], [-1.259, 0.727, 2.313], [-2.518, 2.907, 2.313], [-5.036, -1.454, 2.313], [-1.259, 5.088, 2.313], [-2.518, -1.454, 2.313], [-3.777, 0.727, 2.313], [-5.036, 2.907, 2.313], [-1.26, 0.728, 3.856], [-2.522, 2.906, 3.853], [-5.036, -1.453, 3.855], [-1.257, 5.087, 3.854], [-2.52, -1.455, 3.855], [-3.778, 0.727, 3.854], [-5.039, 2.904, 3.854], [-5.035, 1.453, 4.368], [-1.261, 3.632, 4.366], [-1.259, -0.727, 4.364], [-5.036, -2.908, 4.367], [-2.52, 1.455, 4.367], [-3.777, -0.726, 4.369], [-3.781, 3.632, 4.367], [-1.261, 3.629, 5.903], [-1.263, -0.727, 5.904], [-2.524, 1.451, 5.905], [-5.038, 1.45, 5.905], [-5.04, -2.91, 5.906], [-3.78, -0.731, 5.909], [-3.784, 3.628, 5.909], [-2.518, 4.36, 6.414], [-3.784, 2.174, 6.422], [-5.038, -0.004, 6.417], [-0.0, -0.003, 6.415], [-2.522, -0.0, 6.417], [-3.784, -2.184, 6.42], [-1.265, 2.177, 6.418], [-2.521, 4.358, 7.951], [-1.26, 2.177, 7.959], [-0.007, -0.003, 7.96], [-3.782, 2.175, 7.963], [-5.035, -0.009, 7.962], [-3.786, -2.189, 7.959], [-2.524, -0.002, 7.96], [-2.52, 2.906, 8.461], [-1.254, 5.083, 8.466], [-2.528, -1.461, 8.454], [-3.784, 0.724, 8.472], [-5.037, -1.466, 8.483], [-1.263, 0.729, 8.479], [-5.046, 2.899, 8.483], [-2.517, 2.908, 9.99], [-2.527, -1.46, 9.978], [-1.264, 5.086, 10.008], [-3.781, 0.721, 10.018], [-1.269, 0.726, 10.026], [-5.042, -1.46, 10.036], [-5.052, 2.908, 10.047], [-3.776, 3.628, 10.472], [-1.271, -0.74, 10.477], [-2.528, 1.459, 10.516], [-1.26, 3.64, 10.52], [-5.034, 1.45, 10.53], [-3.776, -0.733, 10.531], [-5.06, -2.908, 10.611], [-1.242, -0.77, 11.876], [-1.272, 3.621, 11.916], [-2.522, 1.461, 11.915], [-3.762, 3.64, 11.92], [-3.765, -0.738, 11.947], [-5.052, -2.924, 12.02], [-4.979, 1.45, 12.061], [-2.514, -1.338, 12.813], [-3.58, 2.218, 12.905], [-0.872, 4.716, 13.034], [-0.387, 1.5, 13.639], [-0.976, -0.689, 14.645], [-3.197, -2.746, 14.68], [-2.621, 1.656, 15.053], [-5.31, -0.731, 15.041], [-5.225, 1.888, 16.042], [-2.564, 3.971, 16.169], [-3.945, -2.054, 16.897], [-1.526, 0.164, 16.898], [-3.978, 0.383, 17.482], [-1.297, 2.589, 17.609], [-4.54, -3.974, 18.519], [-2.002, -1.777, 18.542], [-3.301, 2.243, 18.938], [-0.801, 4.47, 19.033], [-4.01, -2.05, 19.991], [-1.387, 0.055, 20.192], [-1.384, 2.573, 20.57], [-3.872, 0.404, 20.528], [-4.428, -3.926, 21.505], [-2.117, -1.878, 21.48], [-3.302, 2.229, 22.175], [-0.936, 4.609, 22.028]]}, "structure_relaxed_in_r2scan": {"lattice_angstrom": [[-1.259, 6.541, 0.0], [-5.035, -4.361, 0.0], [-2.856, -0.415, 37.155]], "species": ["Si", "Si", "Pt", "Pt", "Pt", "Pt", "Si", "Si", "Si", "O", "O", "O", "O", "O", "O", "O", "C", "C", "C", "C", "C", "C", "C", "C", "C", "C", "C", "C", "C", "C", "C", "C", "C", "C", "C", "C", "C", "C", "C", "C", "C", "C", "C", "C", "C", "C", "C", "C", "C", "C", "C", "C", "C", "C", "C", "C", "C", "C", "C", "C", "C", "C", "C", "C", "C", "C", "C", "C", "C", "C", "C", "C", "C", "C", "C", "C", "C", "C", "C", "C", "C", "C", "C", "C", "C", "C", "C", "C", "C", "C", "C", "C", "C", "C", "C", "C", "C", "C", "C", "C", "C", "C", "C", "C", "C", "C", "C", "C", "C", "C", "C", "C", "C", "C", "C", "C", "C", "C", "C", "C", "C", "C", "C", "C", "C", "C", "C", "C", "C", "C", "C", "C", "C", "C", "C", "C", "C", "C", "C", "C", "C", "C", "C", "C", "C", "C", "C", "C", "C", "C", "C", "C", "C", "C", "C", "C", "O", "O", "O", "O", "O", "O", "O", "Si", "Si", "Si", "Si", "Pt", "Pt", "Pt", "Pt", "Si", "Si", "Si", "Si", "Pt", "Pt", "Mo", "Mo", "Si", "Si", "Si", "Si", "Mo", "Mo", "Pt", "Pt", "Si", "Si"], "cartesian_positions_angstrom": [[-0.575, 0.072, -14.136], [-3.735, 3.937, -13.474], [-1.439, 4.053, -13.01], [-4.514, 1.784, -13.041], [-2.597, -0.315, -12.96], [-4.794, -2.408, -12.924], [-1.301, 3.481, -10.804], [-4.921, 1.652, -10.843], [-2.459, -0.152, -10.724], [-1.177, 5.081, -9.96], [-5.054, -1.447, -9.916], [-3.768, 0.725, -9.902], [-1.293, 0.686, -9.901], [-2.537, 2.922, -9.889], [-5.042, 2.918, -9.862], [-2.529, -1.501, -9.832], [-5.049, -1.456, -8.513], [-5.04, 2.904, -8.48], [-1.251, 5.088, -8.47], [-1.271, 0.716, -8.502], [-2.518, 2.913, -8.492], [-2.521, -1.462, -8.461], [-3.774, 0.727, -8.446], [-5.045, -2.911, -7.991], [-1.259, 3.632, -7.968], [-1.258, -0.73, -7.966], [-5.036, 1.45, -7.958], [-3.785, -0.734, -7.963], [-2.517, 1.456, -7.964], [-3.78, 3.63, -7.96], [-5.04, -2.909, -6.439], [-1.253, -0.728, -6.424], [-3.788, -0.726, -6.421], [-1.264, 3.633, -6.424], [-5.039, 1.45, -6.416], [-2.52, 1.456, -6.421], [-3.777, 3.63, -6.424], [-3.78, -2.184, -5.914], [-6.296, 2.182, -5.909], [-1.257, 2.177, -5.912], [-2.519, -0.003, -5.914], [-3.78, 2.179, -5.904], [-2.519, 4.361, -5.91], [-5.045, -0.003, -5.903], [-3.78, -2.179, -4.371], [-5.036, -4.361, -4.369], [-1.265, 2.177, -4.368], [-2.518, -0.004, -4.37], [-3.78, 2.179, -4.363], [-2.517, 4.362, -4.371], [-5.038, -0.003, -4.364], [-5.041, -1.458, -3.854], [-1.26, 5.087, -3.854], [-3.777, 0.723, -3.854], [-5.038, 2.909, -3.853], [-1.259, 0.723, -3.855], [-2.521, 2.909, -3.854], [-2.517, -1.458, -3.855], [-5.036, -1.454, -2.313], [-1.259, 5.088, -2.313], [-3.777, 0.727, -2.313], [-5.036, 2.907, -2.313], [-1.259, 0.727, -2.313], [-2.518, 2.907, -2.313], [-2.518, -1.454, -2.313], [-3.777, -0.727, -1.799], [-5.036, 1.454, -1.799], [-2.518, 1.454, -1.799], [-3.777, 3.634, -1.799], [-5.036, -2.907, -1.799], [-1.259, 3.634, -1.799], [-1.259, -0.727, -1.799], [-3.777, -0.727, -0.257], [-5.036, 1.454, -0.257], [-2.518, 1.454, -0.257], [-3.777, 3.634, -0.257], [-5.036, -2.907, -0.257], [-1.259, 3.634, -0.257], [-1.259, -0.727, -0.257], [-2.518, 0.0, 0.257], [-3.777, 2.18, 0.257], [-1.259, 2.18, 0.257], [-2.518, 4.361, 0.257], [-3.777, -2.18, 0.257], [-5.036, 0.0, 0.257], [-1.259, 6.541, 0.257], [-2.518, 0.0, 1.799], [-3.777, 2.18, 1.799], [-1.259, 2.18, 1.799], [-2.518, 4.361, 1.799], [-3.777, -2.18, 1.799], [-5.036, 0.0, 1.799], [-1.259, 6.541, 1.799], [-1.259, 0.727, 2.313], [-2.518, 2.907, 2.313], [-5.036, -1.454, 2.313], [-1.259, 5.088, 2.313], [-2.518, -1.454, 2.313], [-3.777, 0.727, 2.313], [-5.036, 2.907, 2.313], [-1.26, 0.727, 3.854], [-2.516, 2.905, 3.855], [-5.035, -1.452, 3.854], [-1.262, 5.091, 3.854], [-2.516, -1.456, 3.855], [-3.778, 0.724, 3.855], [-5.037, 2.911, 3.854], [-5.036, 1.455, 4.364], [-1.258, 3.637, 4.365], [-1.26, -0.725, 4.372], [-5.037, -2.905, 4.367], [-2.52, 1.451, 4.37], [-3.773, -0.729, 4.369], [-3.775, 3.631, 4.369], [-1.263, 3.632, 5.905], [-1.257, -0.727, 5.913], [-2.52, 1.452, 5.913], [-5.032, 1.452, 5.906], [-5.035, -2.907, 5.908], [-3.777, -0.727, 5.911], [-3.774, 3.637, 5.911], [-2.514, 4.363, 6.427], [-3.779, 2.183, 6.426], [-5.038, -0.004, 6.418], [0.005, -0.0, 6.421], [-2.517, -0.001, 6.425], [-3.777, -2.183, 6.425], [-1.258, 2.179, 6.422], [-2.514, 4.363, 7.963], [-1.254, 2.177, 7.964], [0.001, -0.001, 7.964], [-3.778, 2.178, 7.971], [-5.031, -0.002, 7.961], [-3.782, -2.182, 7.968], [-2.516, 0.0, 7.966], [-2.511, 2.908, 8.468], [-1.247, 5.088, 8.474], [-2.522, -1.457, 8.465], [-3.778, 0.722, 8.484], [-5.034, -1.457, 8.493], [-1.254, 0.729, 8.485], [-5.043, 2.904, 8.489], [-2.508, 2.908, 9.996], [-2.515, -1.46, 9.988], [-1.257, 5.093, 10.016], [-3.776, 0.722, 10.031], [-1.264, 0.729, 10.029], [-5.034, -1.456, 10.05], [-5.041, 2.908, 10.054], [-3.76, 3.629, 10.483], [-1.27, -0.732, 10.495], [-2.522, 1.461, 10.526], [-1.255, 3.646, 10.534], [-5.028, 1.45, 10.541], [-3.758, -0.738, 10.55], [-5.058, -2.908, 10.624], [-1.252, -0.769, 11.875], [-1.259, 3.626, 11.918], [-2.524, 1.476, 11.906], [-3.742, 3.646, 11.909], [-3.741, -0.74, 11.951], [-5.043, -2.928, 12.007], [-4.974, 1.448, 12.043], [-2.499, -1.35, 12.873], [-3.582, 2.221, 12.936], [-0.842, 4.703, 13.064], [-0.358, 1.446, 13.652], [-0.913, -0.733, 14.7], [-3.212, -2.76, 14.712], [-2.587, 1.638, 14.973], [-5.329, -0.771, 15.03], [-5.25, 1.938, 16.131], [-2.632, 4.002, 16.244], [-3.961, -2.044, 16.979], [-1.508, 0.121, 16.965], [-3.957, 0.434, 17.455], [-1.36, 2.552, 17.606], [-4.57, -3.939, 18.625], [-2.023, -1.789, 18.661], [-3.33, 2.239, 18.938], [-0.792, 4.46, 18.955], [-3.996, -2.087, 20.179], [-1.43, 0.086, 20.217], [-1.415, 2.596, 20.506], [-3.906, 0.404, 20.525], [-4.533, -3.954, 21.654], [-2.092, -1.798, 21.612], [-3.374, 2.291, 22.122], [-0.879, 4.539, 22.076]]}}], "notes_on_the_results": {"notes": ["the search could add or remove atoms at the chemical potentials given, as if from a reservoir, and the interface energy includes what that gained; had the two crystals been their only source, with pure elements left over, the same cells would give −4.13 J/m², or less if those elements reacted in turn"]}, "run_times": ["structure search with the learned potential PET-MAD (189 atoms): 1,730 s on 16 vCPUs (AMD EPYC).", "r²SCAN relaxation in our DFT code (189 atoms): 155 s on 16 vCPUs (AMD EPYC).", "r²SCAN single point in our DFT code (189 atoms): 587 s on 16 vCPUs (AMD EPYC)."]}